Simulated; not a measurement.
{"formula": "GaP", "space_group": "F-43m", "property": "Seebeck coefficient against doping and temperature", "of": {"carriers": "electrons"}, "method": {"name": "Boltzmann equation at a constant relaxation time, on HSE06's bands with spin–orbit coupling, as our own script fitted them to its levels and r²SCAN's", "program": "The DFT code and BoltzTraP2 26.3.1", "known_error": "In our only tests with gaps over 1 eV in r²SCAN, on three oxides and TiCoSb, whose gaps reach 2.2 eV, it fell short of all 14 measured coefficients, typically by a third."}, "notes": ["BoltzTraP2 interpolated the bands from 364 k-points that symmetry leaves distinct, and misses further points near the edges by about 1 meV.", "Each mass is that of one parabolic band with as many electrons and the same conductivity or Seebeck coefficient.", "While one sign of carrier conducts, the coefficient depends on how the relaxation time changes with energy, and not on its length. The second set of values has scattering in proportion to the density of states, which in doped crystals missed measurements by more, nearly always falling short, and sometimes had the wrong sign.", "Doping only moves the Fermi level in the static crystal's bands, which is crude at 10²¹ per cm³. Phonon drag and polarons are left out, and whether the crystal can be so doped or so heated isn't calculated.", "The remaining notes are on the crystal's structure and ground state.", "The gap in r²SCAN is typically 20 to 30% too narrow, by our tests."], "caution": "Some of these results are doubtful; see the notes after them.", "structure": {"cell": {"a": 5.451}, "sites": [["Ga", "4a", 0, 0, 0], ["P", "4c", 0.25, 0.25, 0.25]], "relaxed_in": "r²SCAN", "starting_structure": "a measured one from the Crystallography Open Database"}, "values": {"net_doping_per_cm3": [1e+18, 1e+19, 1e+20, 1e+21], "seebeck_coefficient_microvolt_per_K": {"300 K": [-526, -329, -145, -48], "600 K": [-615, -417, -226, -95], "900 K": [-679, -482, -289, -137]}, "seebeck_coefficient_with_scattering_by_density_of_states_microvolt_per_K": {"300 K": [-482, -288, -114, -16], "600 K": [-568, -370, -180, -44], "900 K": [-618, -420, -226, -74]}, "conductivity_over_relaxation_time_1e18_per_ohm_m_s": {"300 K": [0.082, 0.81, 7.8, 67], "600 K": [0.076, 0.75, 7.4, 68], "900 K": [0.073, 0.73, 7.2, 70]}, "fermi_level_above_the_conduction_band_bottom_eV": {"300 K": [-0.09, -0.03, 0.05, 0.26], "600 K": [-0.24, -0.12, 0.01, 0.25], "900 K": [-0.42, -0.24, -0.05, 0.23]}, "conductivity_mass_in_electron_masses": {"300 K": [0.34, 0.35, 0.36, 0.42], "600 K": [0.37, 0.37, 0.38, 0.41], "900 K": [0.39, 0.39, 0.39, 0.41]}, "seebeck_mass_in_electron_masses": {"300 K": [1.3, 1.3, 1.2, 1.6], "600 K": [1.3, 1.3, 1.3, 1.7], "900 K": [1.4, 1.4, 1.4, 1.8]}, "highest_power_factor_over_relaxation_time_1e10_W_per_m_K2_s": {"300 K": 16, "600 K": 62, "900 K": 130}, "doping_at_that_power_factor_per_cm3": {"300 K": 9e+19, "600 K": 1e+21, "900 K": 1e+21}, "seebeck_coefficient_at_that_power_factor_microvolt_per_K": {"300 K": -150, "600 K": -95, "900 K": -137}, "with_a_coefficient_of_at_least_100_microvolt_per_K": {"highest_power_factor_over_relaxation_time_1e10_W_per_m_K2_s": {"600 K": 57}, "doping_at_that_power_factor_per_cm3": {"600 K": 8e+20}, "seebeck_coefficient_at_that_power_factor_microvolt_per_K": {"600 K": -101}}, "gap_of_these_bands_eV": 2.23}, "ground_state": {"method": "r²SCAN", "program": "dft", "energy_above_hull_meV_per_atom": 0, "magnetic_order": "none"}, "notes_on_the_results": {"notes": ["The bands are r²SCAN's, corrected by a fit to HSE06's own levels at 58 k-points. Near the edges the fit misses a point that is left out of it by about 2 meV, on average.", "The bands have a gap of 2.23 eV, against a gap of 1.82 eV in r²SCAN with spin–orbit coupling.", "Within 0.3 eV of their bottom, the conduction bands have minima at a point near k = (0.86, 0, 0) (6 valleys) and at L (4 valleys, 0.25 eV higher). Here k is in the reciprocal axes of the conventional cell. Valleys with a barrier of under 15 meV between them count as one.", "The highest power factor is sought among the dopings of 10¹⁷ to 10²¹ per cm³ that give the coefficient the carriers' own sign, and leave the Fermi level within 0.5 eV of the gap. At 600 and 900 K it is still rising at one of those limits. At 600 K its coefficient is under 100 μV/K in size, so the carriers' own conduction of heat would leave a poor thermoelectric."]}, "run_times": {"this_property": ["r²SCAN+SOC single point with band energies, 5 runs (2 atoms, 6×6×6 k-mesh): from 4 s (bands at 29 k-points) to 14 s (bands at 147 k-points) on 4 vCPUs (AMD EPYC), summing to 41 s.", "Gaussian-process model of a hybrid's correction to the bands, 3 runs: 2 s each on 4 vCPUs (AMD EPYC), summing to 6 s.", "HSE06+SOC single point with band energies, 2 runs (2 atoms, 5×5×5 k-mesh, light settings): 60 s (bands at 20 k-points) and 76 s (bands at 28 k-points) on 16 vCPUs (AMD EPYC).", "BoltzTraP2, band interpolation and Boltzmann transport (2 atoms, 10 bands, 364 irreducible k-points): 46 s on 4 vCPUs (AMD EPYC).", "BoltzTraP2, band interpolation and search for valleys (2 atoms, 10 bands, 364 irreducible k-points): 61 s on 4 vCPUs (AMD EPYC).", "Together these used 47 vCPU-minutes."]}}